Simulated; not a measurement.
{"formula": "Hf2RuB2", "space_group": "P4/mbm", "property": "plasma frequency and Fermi velocity", "method": {"name": "r²SCAN", "program": "The DFT code and BoltzTraP2 26.3.1", "known_error": "In our tests on 28 metals, its plasma frequencies missed the measured ones by 13% in the median and were mostly too high, most of all in the magnets Fe and FeSn, at 1.7 and 2.6 times the measured."}, "notes": ["BoltzTraP2 interpolated the bands from 165 irreducible k-points. The sums over the Fermi surface are at 300 K, without spin–orbit coupling. The plasma frequency is Drude's, unscreened. All electrons are taken to have one mean free path λ, which isn't calculated. Correlations that make electrons heavier are left out.", "These are the figures of the magnetic order that is given, and can change much with that order."], "caution": "The crystal's structure or ground state is in some doubt; see the notes after the results.", "values": {"plasma_frequency_eV": 3.01, "rms_fermi_velocity_1e5_m_per_s": 4.0, "resistivity_times_mean_free_path_1e-16_ohm_m2": 24.8, "lowest_plasma_frequency_eV": 2.19, "highest_plasma_frequency_eV": 4.19, "resistivity_times_mean_free_path_along_best_axis_1e-16_ohm_m2": 14.7, "resistivity_times_mean_free_path_along_worst_axis_1e-16_ohm_m2": 37.6, "spin_polarisation_of_current_percent": 41}, "structure": {"cell": {"a": 6.113, "c": 3.409}, "sites": [["Hf", "4g", 0.1803, 0.6803, 0], ["Ru", "2b", 0, 0, 0.5], ["B", "4h", 0.3928, 0.8928, 0.5]], "relaxed_in": "r²SCAN", "starting_structure": "a calculated one from the Alexandria database"}, "ground_state": {"method": "r²SCAN", "program": "dft", "energy_above_hull_meV_per_atom": 83, "magnetic_order": "ferromagnetic", "kind_of_order_is_decided_in_this_method": false}, "notes_on_the_results": {"notes": ["The plasma frequency is 2.19 eV in the ab plane and 4.19 along c, with a root mean square of 3.01.", "The resistivity times λ is 37.6 × 10⁻¹⁶ Ω m² in the ab plane and 14.7 along c, with a harmonic mean of 24.8.", "The mean plasma frequency is 2.52 eV for the majority spin and 1.63 eV for the minority spin, which add in squares. In these sums the two spins have 0.16 and 0.12 states per eV and atom, with root-mean-square velocities of 4.44 and 3.32 × 10⁵ m/s. With one relaxation time, the current's spin polarisation is 41%, in favour of the majority spin.", "The remaining notes are on the crystal's structure and ground state.", "The magnetic order is undecided, since the lowest states are too close to rank with confidence. DFT often gives a metal weak moments that the real one lacks, so this one's may not be real."]}, "run_times": {"this_property": ["r²SCAN single point with band energies, 3 runs (10 atoms, 640 k-points, spin-polarised): from 15 s (bands at 165 k-points) to 52 s (bands at 74 k-points) on 16 vCPUs, summing to 1.7 min.", "BoltzTraP2, band interpolation and Boltzmann transport, 2 runs (10 atoms): 5 s (12 bands, 74 irreducible k-points) and 8 s (10 bands, 165 irreducible k-points) on 4 vCPUs (AMD EPYC).", "Together these used 28 vCPU-minutes."]}}